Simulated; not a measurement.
{"formula": "Ag3AuSe2", "space_group": "I4_132", "property": "point defect", "of": {"defect": "Au vacancy"}, "method": {"name": "r²SCAN supercell at one k-point, searched from several starting structures in PBEsol, corrected for its size, and set against HSE06's band edges", "program": "VASP 6.6.1, with our DFT code for the band edges and the permittivity, and pydefect 0.10.1 for the correction"}, "notes": ["The remaining notes are on the crystal's structure and ground state.", "r²SCAN puts Cu's and Ag's filled d levels too high, so such a compound's gap is typically 0.6 to 1.1 eV too narrow, and can close."], "caution": "Some of these results are doubtful; see the notes after them.", "values": {"host_band_gap_eV": 0.89, "stable_charges": [0, -1], "transition_levels": [{"charges": "0/-1", "above_valence_band_eV": 0.04, "below_conduction_band_eV": 0.85, "kind": "shallow acceptor"}], "formation_energy_with_fermi_level_at_valence_band_top_eV": {"0": 1.09, "-1": 1.13}, "formation_energy_with_fermi_level_in_mid_gap_eV": 0.68, "growth_for_these_energies": {"favours_the_defect": "most", "chemical_potentials_from_elements_at_0_K_eV": {"Au": -0.27}, "in_equilibrium_with": ["solid Ag₂Se from the Materials Project", "solid AgAuSe₂ from Alexandria"]}, "opposite_growth": {"chemical_potentials_from_elements_at_0_K_eV": {"Au": -0.04}, "in_equilibrium_with": ["solid AgAu₃ from the Materials Project", "solid AuSe from the Materials Project"], "adds_to_formation_energy_eV": 0.23}}, "structure": {"cell": {"a": 10.036}, "sites": [["Ag", "24f", 0.3708, 0, 0.25], ["Au", "8a", 0.125, 0.125, 0.125], ["Se", "16e", 0.2675, 0.2675, 0.2675]], "relaxed_in": "r²SCAN", "starting_structure": "a measured one from the Crystallography Open Database"}, "ground_state": {"method": "r²SCAN", "program": "our DFT code", "energy_above_hull_meV_per_atom": 0, "magnetic_order": "none"}, "notes_on_the_results": {"notes": ["Charges from +1 to −1 were calculated, in a supercell of 48 atoms whose images lie 10.0 Å apart. There, at one mean-value k-point, away from Γ, VASP relaxed seven defect structures with PBEsol, and then, with r²SCAN, the best at each charge that the defect held. A relaxation stops, often at its first step in the second functional, once it is predicted to gain under 4 meV more in the first or 8 meV in the second, and that gain is counted. One that runs out of steps may have up to 50 meV left. The size correction (after Kumagai and Oba) uses a static permittivity of 21, from our DFT code's perturbation theory with r²SCAN. That functional gives this crystal a direct gap of only 0.43 eV, so the permittivity is a rough one, from a coarse k-mesh that avoids the points of high symmetry.", "Aligned by the mean electrostatic potential, HSE06's valence-band top lies 0.37 eV below r²SCAN's, and its conduction-band bottom 0.12 eV above r²SCAN's, whose gap is 0.40 eV with the supercell's settings. These values leave out spin–orbit coupling, which widens the ground state's gap by 0.02 eV. Unless it is said below, a deep level stays put while those edges move, so its depth changes by that edge's shift.", "The level (0/−1) is shallow: no deeper state of its hole was found by a search that began in PBEsol, and a hydrogen-like model with a calculated band mass of 1.1 free-electron masses binds it by roughly 0.035 eV.", "At a charge of −1, its 2 nearest Se (at first 2.48 Å away) move about 0.15 Å outwards.", "The remaining notes are on the crystal's structure and ground state.", "The ground state's band edges weren't searched for again with spin–orbit coupling, so its gap with that may be too wide."], "on_the_method": {"known_error": "This sort of defect wasn't checked systematically, but donors' levels deeper than 0.1 eV were 0.4 eV from measured ones on average, and anion vacancies' 0.6 eV; formation energies were 0.5 eV off for Schottky and Frenkel pairs, nearly all in halides, and a like calculation of neutral oxygen vacancies was 0.8 eV off."}}, "run_times": {"this_property": ["Our DFT code, HSE06 single point, 2 runs (24 atoms, 3×3×3 k-mesh): 1.7 min each on 16 vCPUs (AMD EPYC).", "Our DFT code, r²SCAN single point with band energies (24 atoms, 32 k-points, bands at 4 k-points): 22 s on 4 vCPUs (AMD EPYC).", "Our DFT code, r²SCAN DFPT permittivity and Born charges with their ground state (24 atoms, 3×3×3 k-mesh): 12 min on 16 vCPUs (AMD EPYC).", "Our DFT code, r²SCAN DFPT Γ-point phonons with their ground state (24 atoms, 3×3×3 k-mesh): 35 min on 16 vCPUs (AMD EPYC).", "pydefect, finite-size charge corrections, 6 runs: 2 to 4 s each on 4 vCPUs, summing to 14 s.", "Its runs, timed or not, include those on the perfect crystal, and any on an element, but not those behind its hull of competing phases."]}}